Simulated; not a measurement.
{"formula": "Rh5Pt3", "space_group": "P4/mmm", "property": "Bader charges", "method": {"name": "r²SCAN, with Bader's analysis of the density", "program": "our DFT code", "known_error": "In our tests on over 100 crystals, our DFT code's and VASP's mean charges of an element differed by 0.01 e in the median, and by about 0.3 e at most, in perchlorates, where our DFT code's match a calculation with all the electrons."}, "notes": ["Sites are numbered by element in the order of the structure's list, and are given only where an element's atoms differ by 0.05 e or more.", "A Bader charge is not an oxidation state: in a salt it's usually smaller, and in an alloy it also counts how the atoms share the space.", "Our own script averages the atoms' charges, and gives any maximum of the density on a bond between two like atoms of a non-metal or metalloid to those atoms.", "Electrons between the atoms, as in an electride, count as an atom's unless the density has a maximum there.", "The values leave out spin–orbit coupling.", "The remaining notes are on the crystal's structure and ground state.", "The magnetic orders were compared without spin–orbit coupling, which is strong on Rh, and can change which is lowest.", "r²SCAN can give a metal moments that are too large, or that the real one lacks, and can choose the wrong order."], "caution": "The crystal's structure or ground state is in some doubt; see the notes after the results.", "structure": {"cell": {"a": 2.721, "c": 15.476}, "sites": [["Rh", "1a", 0, 0, 0], ["Rh", "2g", 0, 0, 0.2541], ["Rh", "2h", 0.5, 0.5, 0.372], ["Pt", "1b", 0, 0, 0.5], ["Pt", "2h", 0.5, 0.5, 0.1266]], "relaxed_in": "r²SCAN", "starting_structure": "a calculated one from the Alexandria database"}, "values": {"mean_charges_e": {"Rh": 0.13, "Pt": -0.21}, "charges_of_unlike_sites_e": {"Rh1": 0.19, "Rh2": 0.11, "Rh3": 0.11}, "mean_basin_volumes_Å3": {"Rh": 13.5, "Pt": 15.7}}, "ground_state": {"method": "r²SCAN", "program": "our DFT code", "energy_above_hull_meV_per_atom": 4, "magnetic_order": "ferromagnetic", "kind_of_order_is_decided_in_this_method": false}, "notes_on_the_results": {"notes": ["The remaining notes are on the crystal's structure and ground state.", "The magnetic order is undecided, since the lowest states are too close to rank with confidence.", "Spin–orbit coupling takes the ground state's largest spin moment from 0.74 to 0.50 μB."]}, "run_times": {"this_property": ["Our DFT code, r²SCAN single point with Bader charges (8 atoms, 784 k-points, spin-polarised): 2.0 min on 4 vCPUs (AMD EPYC)."]}}